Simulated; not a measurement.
{"formula": "Nb2V4Zn3C3", "space_group": "C2/c", "property": "electric field gradients and quadrupole couplings", "method": {"name": "r²SCAN", "program": "dft", "known_error": "In our tests on 74 crystals, 83 quadrupole couplings of various elements lay typically 10% from the measured ones, and within 25% four times in five, though small ones can be far off."}, "notes": ["The gradients are for atoms at rest. Vzz is the tensor's principal value of largest size. A coupling is the size of eQVzz/h, for the isotope's tabulated quadrupole moment Q (Stone, IAEA, INDC(NDS)-0833, 2021). A site's number counts its element's sites in the structure's order."], "structure": {"cell": {"a": 8.884, "b": 5.12, "c": 13.299, "beta": 102.9}, "sites": [["Nb", "8f", 0.0433, 0.0807, 0.8903], ["V", "8f", 0.1095, 0.4081, 0.0786], ["V", "8f", 0.2273, 0.4205, 0.4216], ["Zn", "4e", 0, 0.4404, 0.25], ["Zn", "8f", 0.2381, 0.1529, 0.2518], ["C", "4c", 0.25, 0.25, 0], ["C", "8f", 0.0838, 0.2514, 0.5002]], "relaxed_in": "r²SCAN", "starting_structure": "a calculated one from the Open Quantum Materials Database"}, "values": {"sites": {"Nb": {"Vzz_1e21_V_per_m2": 4.78, "asymmetry": 0.41, "Vzz_axis": "at 49° to its shortest bond (to C)", "isotope": "93Nb", "quadrupole_coupling_size_MHz": 37.0, "highest_NQR_line_MHz": 6.08}, "V1": {"Vzz_1e21_V_per_m2": 1.65, "asymmetry": 0.21, "isotope": "51V", "quadrupole_coupling_size_MHz": 2.07, "highest_NQR_line_MHz": 0.443}, "V2": {"Vzz_1e21_V_per_m2": 1.8, "asymmetry": 0.24, "isotope": "51V", "quadrupole_coupling_size_MHz": 2.26, "highest_NQR_line_MHz": 0.482}, "Zn1": {"Vzz_1e21_V_per_m2": -4.19, "asymmetry": 0.55, "isotope": "67Zn", "quadrupole_coupling_size_MHz": 12.4, "highest_NQR_line_MHz": 3.52}, "Zn2": {"Vzz_1e21_V_per_m2": -4.46, "asymmetry": 0.51, "isotope": "67Zn", "quadrupole_coupling_size_MHz": 13.1, "highest_NQR_line_MHz": 3.77}, "C1": {"Vzz_1e21_V_per_m2": 1.21, "asymmetry": 0.08}, "C2": {"Vzz_1e21_V_per_m2": -0.63, "asymmetry": 0.64}}}, "ground_state": {"method": "r²SCAN", "program": "dft", "energy_above_hull_meV_per_atom": 0, "magnetic_order": "none"}, "notes_on_the_results": {"notes": ["By Löwdin's projections, Nb's d orbitals hold 4.31 electrons, and dxy + dx²−y² − (dxz + dyz)/2 − dz² is +0.07, with z along the axis of Vzz. These counts move charge from anions to cations, so they compare only between sites with like neighbours, and to about 0.03 electron. A positive imbalance makes Vzz more positive, but uneven p orbitals, which aren't counted, often outweigh it.", "At V1, V2, Zn1, Zn2, C1 and C2, a coarser mesh of k-points may change the gradient by up to a quarter, or by 0.04 × 10²¹ V/m² where it is small."]}, "run_times": {"this_property": ["r²SCAN single point with electric field gradients, 2 runs (24 atoms): 27 s (300 k-points) and 60 s (676 k-points) on 16 vCPUs (AMD EPYC).", "r²SCAN single point (24 atoms, 300 k-points): 37 s on 16 vCPUs (AMD EPYC).", "Together these used 33 vCPU-minutes."]}}